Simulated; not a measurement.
{"formula": "Rb2NaUCl8", "space_group": "P2/m", "property": "relaxed structure and formation energy", "method": {"name": "r²SCAN+U (U = 1 eV on uranium)", "program": "dft", "known_error": "On oxides and halides of Ce and uranium in our tests, it missed measured formation enthalpies by 0.04 eV per atom on average."}, "notes": ["A learned potential took the relaxation's first steps, and DFT finished it. No distortion of lower symmetry was looked for, except any that an order of spins or orbitals brings, so the crystal may be unstable against one.", "The values with spin–orbit coupling rest on a further run, with no atom moved and the spins started along c. All the others leave it out.", "The hull is built from a list of measured and predicted phases of these elements, in the same method. Most of those were relaxed by a learned potential and then loosely by DFT, which in a few left the potential's cell as it was.", "The energies of the metals with a U, and of O₂, F₂ and Cl₂, each have a shift that is fitted to measured formation enthalpies.", "A label such as Cl1 counts that element's sites, in the structure's order.", "The formation energy is relative to bcc Rb, bcc Na, uranium's fitted energy and Cl₂'s fitted energy.", "Our list of phases has no other structure of this formula, so none was compared.", "The moments on uranium are the spins alone, without the orbital moment, which opposes the spin and is usually as large or larger. The real moments on uranium, and their order, may be quite different, or they may vanish.", "Uranium has no stable isotope, so this crystal is radioactive.", "The formation energy isn't corrected for spin–orbit coupling.", "In our tests on UO₂, CeO₂ and CeF₃, the gap in r²SCAN+U was about 1 to 3 eV too narrow (against the measured gaps in Chen and Kaltsoyannis, J. Phys. Chem. C 126, 11426, 2022; Lukens et al., Chemical Science, 2023; and Itoh et al., Journal of Luminescence, 2009).", "With spin–orbit coupling a gap in r²SCAN+U is usually too narrow, so it needn't be nearer the real one than the gap without.", "r²SCAN+U can choose the wrong magnetic order, or give one to a crystal that really has none."], "caution": "Some of these results are doubtful; see the notes after them.", "values": {"formation_energy_eV_per_atom": -1.972, "energy_above_hull_meV_per_atom": 92, "band_gap_eV": 1.18, "gap_is_direct": false, "least_direct_gap_eV": 1.19, "density_g_per_cm3": 2.67, "volume_Å3_per_atom": 37.05, "magnetic_order": "ferromagnetic", "kind_of_order_is_decided_in_this_method": false, "net_moment_μB_per_formula_unit": 1.0, "band_gap_with_spin_orbit_eV": 1.03, "dimensions_of_bonding": 3, "is_polar": false, "nearest_neighbours_Å": {"U–Cl": 2.53, "Na–Cl": 2.55, "Rb–Cl": 3.1}, "neighbours": {"Rb": "6 Cl (2 at 3.10, 2 at 3.40 and 2 at 3.44 Å) [RbCl₆ octahedron, uneven bonds, angles 75 to 109°]", "Na": "6 Cl (2 at 2.55 and 4 at 3.42 Å, the nearest two 180° apart)", "U": "6 Cl (4 at 2.53 and 2 at 2.56 Å) [UCl₆ octahedron]", "Cl1": "1 Na at 2.55 Å and 2 Rb at 3.10 Å", "Cl2": "1 U at 2.56 Å and 2 Rb at 3.40 Å", "Cl3": "1 U at 2.53 Å, 1 Na at 3.42 Å and 1 Rb at 3.44 Å"}, "lowest_mixture_of_other_formulas": [{"formula": "RbUCl6", "space_group": "R-3", "share_of_atoms": 0.667, "formation_energy_eV_per_atom": -2.021, "structure_is_from": "our own calculations"}, {"formula": "NaCl", "space_group": "Fm-3m", "share_of_atoms": 0.167, "formation_energy_eV_per_atom": -2.086, "structure_is_from": "the Materials Project"}, {"formula": "RbCl", "space_group": "Fm-3m", "share_of_atoms": 0.167, "formation_energy_eV_per_atom": -2.213, "structure_is_from": "the Materials Project"}], "energy_above_that_mixture_meV_per_atom": 92}, "structure": {"cell": {"a": 6.321, "b": 9.49, "c": 7.423, "beta": 93.13}, "sites": [["Rb", "2i", 0, 0.2308, 0], ["Na", "1g", 0.5, 0, 0.5], ["U", "1h", 0.5, 0.5, 0.5], ["Cl", "2m", 0.2446, 0, 0.2226], ["Cl", "2n", 0.2769, 0.5, 0.2023], ["Cl", "4o", 0.2686, 0.3091, 0.622]], "relaxed_in": "r²SCAN+U (U = 1 eV on uranium)", "before_relaxation": {"source": "a calculated one from the Alexandria database", "space_group": "P2/m", "cell": {"a": 6.851, "b": 10.035, "c": 7.114, "beta": 96.11}, "sites": [["Rb", "2i", 0, 0.2254, 0], ["Na", "1g", 0.5, 0, 0.5], ["U", "1h", 0.5, 0.5, 0.5], ["Cl", "2m", 0.2377, 0, 0.2195], ["Cl", "2n", 0.2799, 0.5, 0.1876], ["Cl", "4o", 0.2894, 0.3206, 0.6245]]}}, "notes_on_the_results": {"notes": ["The lowest orders that were compared lie within 1 meV per magnetic atom of each other, so in this method the crystal would order only below about 10 K, if at all, unless other pairs of spins couple more strongly.", "Through its 6 Cl, Na shares edges with 2 U. Through its 6 Cl, U shares edges with 2 Na. That count leaves out Rb.", "The magnetic order is undecided, since the lowest states are too close to rank with confidence.", "Occupations of the f shells' natural orbitals, out of 1 for each spin, with U = 1 eV on uranium: U, majority 1.00, 0.26, 0.25, 0.23, 0.08, 0.07 × 2 and minority 0.17, 0.16, 0.15, 0.08, 0.07 × 2, 0.00. These 5f orbitals are found without spin–orbit coupling, which would mix them, so the real states are combinations of them.", "The electrons with a U may settle in several states, and this is the lowest that a search found in this cell.", "The band gap is indirect, from the zone-boundary point k = (0.5, 0.5, −0.5) to the zone-boundary point k = (0, 0, 0.5). Both edges of the gap belong to the majority spin. The least direct gap within one spin lies at a point near k = (0.3, 0.04, 0.3). Here k is in the reciprocal axes of the conventional cell."]}, "run_times": {"relaxation_and_ground_state": ["The learned potential PET-OMat, first guess at the structure, which DFT may not use (12 atoms): 9 s on 4 vCPUs (AMD EPYC).", "r²SCAN+U single point, 8 runs (12 atoms): from 24 s (24 k-points, light settings) to 88 s (24 k-points, spin-polarised) on 4 vCPUs (Intel Xeon), summing to 5.8 min.", "r²SCAN+U single point, 13 runs (spin-polarised, light settings): from 16 s (24 atoms, 12 k-points) to 67 s (24 atoms, 30 k-points) on 16 vCPUs (Intel Xeon), summing to 7.0 min.", "r²SCAN+U search for the lowest filling of the orbitals, 2 runs (12 atoms, spin-polarised, light settings): 38 s (8 k-points) and 2.2 min (6 k-points) on 4 vCPUs (Intel Xeon).", "r²SCAN+U relaxation, 7 runs (spin-polarised): from 54 s (12 atoms, 24 k-points, 2 steps) to 8.0 min (12 atoms, 24 k-points, 28 steps) on 16 vCPUs (Intel Xeon), summing to 20 min.", "r²SCAN+U single point with band energies, 4 runs (12 atoms, spin-polarised): from 27 s (16 k-points, bands at 16 k-points) to 57 s (80 k-points, bands at 60 k-points) on 16 vCPUs (Intel Xeon), summing to 2.6 min.", "r²SCAN+U+SOC single point with band energies, 2 runs (12 atoms, 16 k-points): 92 s (bands at 16 k-points) and 13 min (with a search for the band edges over many further k-points) on 16 vCPUs (Intel Xeon).", "Together these used 12 vCPU-hours."]}}